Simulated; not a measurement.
{"formula": "Fe2CrO5", "space_group": "Cmcm", "property": "magnetic ordering temperature, exchange couplings and magnons", "method": {"name": "r²SCAN linear response, with a classical Monte Carlo", "program": "The DFT code and UppASD 6.0.2"}, "notes": ["These values belong to the calculated collinear order, which may well not be the real one, and another order would have others.", "The spins are turned slightly, with all the electrons free to relax, and the energy is mapped on E = −Σ J e·e over pairs of unit vectors, so a positive J favours parallel spins.", "The response leaves out the U with which the crystal was relaxed.", "The model leaves out anisotropy, which can hold a collinear order against a small gain.", "The Curie–Weiss temperature is much rougher than an ordering temperature, and can have the wrong sign where couplings compete.", "A coupling's neighbours are the number of such pairs that an atom of its first site has, on average.", "An element's sites are numbered as they come in the structure.", "The remaining notes are on the crystal's structure and ground state.", "In our tests on oxides, the gap in r²SCAN with a U missed measured ones by 0.5 eV on average, and was about as often too wide as too narrow.", "r²SCAN+U can choose the wrong magnetic order, or give one to a crystal that really has none."], "caution": "Some of these results are doubtful; see the notes after them.", "values": {"neel_temperature_K": null, "mean_field_temperature_K": null, "curie_weiss_temperature_K": -740, "model_keeps_the_order": false, "magnon_bandwidth_meV": null, "mean_spins_with_what_they_induce_μB": {"Fe": 4.71, "Cr": 1.9}, "chief_couplings": [{"pair": "Fe–Fe", "distance_Å": 3.03, "neighbours": 0.5, "spins": "opposed", "J_meV": -22.0}, {"pair": "Fe–Fe", "distance_Å": 3.03, "neighbours": 0.5, "spins": "parallel", "J_meV": -16.2}, {"pair": "Fe–Fe", "distance_Å": 3.12, "neighbours": 2, "spins": "half opposed", "J_meV": {"from": -7.9, "to": -4.8}}, {"pair": "Fe–Fe", "distance_Å": 3.64, "neighbours": 1, "spins": "opposed", "J_meV": -15.6}, {"pair": "Fe–Fe", "distance_Å": 3.68, "neighbours": 2, "spins": "opposed", "J_meV": -62.7}, {"pair": "Fe–Cr", "distance_Å": 3.11, "neighbours": 1, "spins": "opposed", "J_meV": -16.5}, {"pair": "Fe–Cr", "distance_Å": 3.15, "neighbours": 1, "spins": "half opposed", "J_meV": 2.4}, {"pair": "Fe–Cr", "distance_Å": 3.15, "neighbours": 1, "spins": "half opposed", "J_meV": 0.5}, {"pair": "Fe–Cr", "distance_Å": 3.62, "neighbours": 0.5, "spins": "opposed", "J_meV": -17.3}, {"pair": "Fe–Cr", "distance_Å": 3.62, "neighbours": 0.5, "spins": "parallel", "J_meV": -12.5}, {"pair": "Cr–Cr", "distance_Å": 3.68, "neighbours": 2, "spins": "opposed", "J_meV": -3.8}]}, "structure": {"cell": {"a": 3.676, "b": 9.855, "c": 9.818}, "sites": [["Fe", "8f", 0, 0.1394, 0.0647], ["Cr", "4c", 0, 0.8213, 0.25], ["O", "4c", 0, 0.257, 0.25], ["O", "8f", 0, 0.0499, 0.6188], ["O", "8f", 0, 0.3049, 0.5838]], "relaxed_in": "r²SCAN+U (U = 2.5 eV on Fe and 1 eV on Cr)", "starting_structure": "a calculated one from the Alexandria database"}, "ground_state": {"method": "r²SCAN+U", "program": "dft", "energy_above_hull_meV_per_atom": 82, "magnetic_order": "antiferromagnetic"}, "notes_on_the_results": {"notes": ["In this calculation it is an insulator. The moment on O2 (0.22 μB) counts as induced, and not as a spin. Induced moments are by Hirshfeld's partitioning.", "All of one atom's couplings add up to: Fe +157, Cr +45.6 meV. In such a sum each counts as positive where it favours this order. The model fades them out between 7 and 14 Å, and each sum is of the faded ones, though the chief couplings are given whole. Pairs that the crystal's symmetry relates have different couplings in this order, which no Heisenberg model on a rigid lattice would give. One cause may be that the order strains the cell, so that the pairs' lengths differ from those listed by up to 0.02 Å. The couplings are therefore averaged, and then add up to: Fe +151, Cr +41.6 meV. In the model, parallel spins lie 138 meV per spin above this order, with the structure held.", "Cooled in UppASD, the model ends in a spiral or canted state, 2.7 meV per spin below this order. That gain is 4.6% of the cooled state's energy. In that state the Fe–Fe pairs at 3.03 Å that are parallel in this order have a mean cosine of −0.40, and the Fe–Cr pairs at 3.62 Å that are parallel in this order have a mean cosine of −0.19. That is for the averaged couplings. With those that were calculated, a small turn lowers this order's energy.", "In a classical Monte Carlo (UppASD) the cooled state orders at 131 K, against 607 K in mean field. Since that state isn't the collinear order that was calculated, neither of its temperatures is given as a value. Couplings from small turns may not hold so far from the calculated order, so they suggest only that turning some spins would lower it. In one direction its order has next to no stiffness, since its layers or chains are hardly coupled or since couplings cancel, and a lone layer or chain of such spins never quite orders. So the Monte Carlo's figure is only an estimate: the temperature at which the order spreads across the finite sample that was simulated, or across one of its layers. Whether and where the real crystal orders would depend on its anisotropy and on quantum fluctuations, which are left out.", "The response is on a k-mesh of 105 points, with a smearing of 0.05 eV.", "With the same couplings, quantum spins that all had one S would have mean-field and Curie–Weiss temperatures (S + 1)/S times as large as these classical ones. But the model's moments differ in size, and if the real spins do too, no such factor holds.", "For Cr, Mn, Fe and Ni, r²SCAN's couplings are usually too strong (judging by Alaei et al., arXiv:2504.15764). Classical spins order too low, which partly hides that in the temperature.", "The remaining notes are on the crystal's structure and ground state.", "Another structure of this formula, one from the Materials Project in space group C2/c, lies 22 meV per atom below the crystal.", "In its magnetic order, a distortion strains the crystal by up to 0.3% and shifts atoms by up to 0.01 Å, which is averaged out in the structure that is given."]}, "run_times": {"this_property": ["r²SCAN single point (32 atoms, 60 k-points, spin-polarised, light settings): 58 s on 16 vCPUs (Intel Xeon).", "r²SCAN single point with exchange couplings (32 atoms, 105 k-points, spin-polarised): 23 min on 16 vCPUs (Intel Xeon).", "UppASD, classical Heisenberg Monte Carlo temperature scan with the model's ground state (12 spins and 2,288 couplings per cell, supercells of some thousands of spins): 12 min on 2 vCPUs (AMD EPYC).", "Together these used 6.8 vCPU-hours."]}}